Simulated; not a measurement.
{"formula": "Gd6RuCl10", "space_group": "P-1", "property": "relaxed structure and formation energy", "method": {"name": "r²SCAN+rVV10", "program": "dft"}, "notes": ["A learned potential took the relaxation's first steps, and DFT finished it. No distortion of lower symmetry was looked for, except any that an order of spins or orbitals brings, so the crystal may be unstable against one.", "The hull is built from a list of measured and predicted phases of these elements, in the same method. Most of those were relaxed by a learned potential and then loosely by DFT, which in a few left the potential's cell as it was.", "In our tests the cohesive energies of 22 transition metals missed by 0.4 eV per atom on average, and a compound carries its elements' errors in proportion.", "A label such as Gd1 counts that element's sites, in the structure's order.", "The formation energy is relative to ferromagnetic hcp Gd, hcp Ru and Cl₂ molecules.", "Our list of phases has no other structure of this formula, so none was compared.", "Its gap is called direct or indirect in the zone of the magnetic cell, which is twice as large as the crystal's primitive cell and folds its bands.", "Without a U, the gap in r²SCAN+rVV10 of a compound with moments on an open d shell can be several times too narrow.", "The calculation leaves out spin–orbit coupling, which is strong on Ru, and can change or remove the moments, and with them the order and any gap.", "r²SCAN+rVV10 can choose the wrong magnetic order, or give one to a crystal that really has none."], "values": {"formation_energy_eV_per_atom": -2.186, "energy_above_hull_meV_per_atom": 0, "cohesive_energy_eV_per_atom": 4.87, "band_gap_eV": 0.28, "gap_is_direct": false, "least_direct_gap_eV": 0.3, "density_g_per_cm3": 4.91, "volume_Å3_per_atom": 27.82, "magnetic_order": "antiferromagnetic", "kind_of_order_is_decided_in_this_method": true, "net_moment_μB_per_formula_unit": 0.0, "dimensions_of_bonding": 3, "is_polar": false, "nearest_neighbours_Å": {"Gd–Ru": 2.62, "Gd–Cl": 2.69}, "neighbours": {"Gd1, Gd2 and Gd3": "1 Ru at 2.62 to 2.74 Å and 5 Cl at 2.69 to 2.92 Å", "Ru": "6 Gd (2 at 2.62, 2 at 2.66 and 2 at 2.74 Å) [octahedron, angles 87 to 93°]", "Cl1, Cl2 and Cl3": "3 Gd at 2.75 to 2.88 Å", "Cl4": "2 Gd at 2.69 and 2.71 Å (87° apart)", "Cl5": "4 Gd (1 at 2.85, 1 at 2.89 and 2 at 2.92 Å)"}, "shortest_distances_of_other_pairs_Å": {"Gd–Gd": 3.71}, "lowest_mixture_of_other_formulas": [{"formula": "Gd3RuCl3", "space_group": "P2_1/m", "share_of_atoms": 0.412, "formation_energy_eV_per_atom": -1.687, "structure_is_by_analogy": true}, {"formula": "GdCl2", "space_group": "R3m", "share_of_atoms": 0.353, "formation_energy_eV_per_atom": -2.429, "structure_is_from": "Alexandria"}, {"formula": "GdCl3", "space_group": "P6_3/m", "share_of_atoms": 0.235, "formation_energy_eV_per_atom": -2.69, "structure_is_from": "the Materials Project"}], "energy_above_that_mixture_meV_per_atom": -1}, "structure": {"cell": {"a": 7.119, "b": 8.821, "c": 8.771, "alpha": 110.85, "beta": 97.15, "gamma": 107.79}, "sites": [["Gd", "2i", 0.0168, 0.6829, 0.889], ["Gd", "2i", 0.1357, 0.0492, 0.7503], ["Gd", "2i", 0.3899, 0.1577, 0.2052], ["Ru", "1a", 0, 0, 0], ["Cl", "2i", 0.0993, 0.3727, 0.8362], ["Cl", "2i", 0.1852, 0.7276, 0.6297], ["Cl", "2i", 0.2585, 0.0763, 0.4587], ["Cl", "2i", 0.3819, 0.4794, 0.2892], ["Cl", "2i", 0.4447, 0.8238, 0.0756]], "relaxed_in": "r²SCAN+rVV10", "before_relaxation": {"source": "a guess, made by putting other elements into another crystal's structure, and relaxing or resizing it with learned potentials", "space_group": "P-1", "cell": {"a": 7.167, "b": 8.891, "c": 8.981, "alpha": 108.71, "beta": 96.89, "gamma": 105.82}, "sites": [["Gd", "2i", 0.0348, 0.6966, 0.9001], ["Gd", "2i", 0.1411, 0.06, 0.7536], ["Gd", "2i", 0.3661, 0.1463, 0.1939], ["Ru", "1a", 0, 0, 0], ["Cl", "2i", 0.0964, 0.376, 0.8418], ["Cl", "2i", 0.2178, 0.7539, 0.6546], ["Cl", "2i", 0.2361, 0.0795, 0.4522], ["Cl", "2i", 0.338, 0.4563, 0.2878], ["Cl", "2i", 0.4515, 0.8259, 0.0741]]}}, "notes_on_the_results": {"notes": ["Through its 5 Cl, Gd1 shares edges with 2 Gd, and corners with 6 Gd (Gd–Cl–Gd 84 to 178°). Through its 5 Cl, Gd2 shares edges with 2 Gd, and corners with 7 Gd (Gd–Cl–Gd 83 to 178°). Through its 5 Cl, Gd3 shares edges with 3 Gd, and corners with 5 Gd (Gd–Cl–Gd 83 to 171°). That count leaves out Ru."], "on_the_method": {"known_error": "On compounds with a large volume per atom in our tests, it missed measured formation enthalpies by 0.06 eV per atom and volumes by 1.7% on average. Its competing phases and elements may have used any of our builds. Put on one zero, their energies agreed within 0.13 meV per atom in nine of ten, but about one magnetic run in fifty ended in another state."}}, "run_times": {"relaxation_and_ground_state": ["The learned potential PET-OMat, first guess at the structure, which DFT may not use (17 atoms): 11 s on 4 vCPUs (AMD EPYC).", "r²SCAN+rVV10 single point, 8 runs (spin-polarised): from 99 s to 3.5 min (both of those: 34 atoms, 24 k-points, light settings) on 16 vCPUs (Intel Xeon), summing to 20 min.", "r²SCAN+rVV10 relaxation, 4 runs (spin-polarised): from 41 s (17 atoms, 48 k-points, 2 steps) to 4.7 min (34 atoms, 60 k-points, 6 steps) on 16 vCPUs (Intel Xeon), summing to 8.7 min.", "r²SCAN+rVV10 single point, 44 runs (spin-polarised): from 14 s (17 atoms, 48 k-points, light settings) to 1.7 min (34 atoms, 60 k-points) on 16 vCPUs, summing to 30 min.", "r²SCAN+rVV10 single point with band energies, 2 runs (34 atoms, 60 k-points, spin-polarised): 2.2 min (bands at 29 k-points) and 4.2 min (bands at 106 k-points) on 16 vCPUs (Intel Xeon).", "Together these used 17 vCPU-hours."]}}